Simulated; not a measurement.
{"formula": "KTl2TaSe4", "space_group": "I-42m", "property": "effective masses", "method": {"name": "r²SCAN+rVV10 without spin–orbit coupling or phonons, as the bare bands' conductivity masses, averaged over each edge's carriers at 300 K", "program": "The DFT code and BoltzTraP2 26.3.1", "known_error": "Without spin–orbit coupling, masses in compounds of Tl, Pb, Bi, Po or At can be far off, and in our tests on two lead chalcogenides were about four times the measured ones or more."}, "notes": ["A carrier's mass is the harmonic mean over directions.", "The distance to the next band is the least at one k-point, among the states within 0.1 eV of the edge.", "Spin–orbit coupling on its heavy atoms can change the masses markedly.", "Coordinates of k are in the reciprocal axes of the conventional cell.", "The remaining notes are on the crystal's structure and ground state.", "The gap in r²SCAN+rVV10 is typically 20 to 30% too narrow, by our tests.", "With spin–orbit coupling a gap in r²SCAN+rVV10 is usually too narrow, so it needn't be nearer the real one than the gap without."], "values": {"electron_mass_mₑ": 1.4, "electron_masses_by_direction_mₑ": {"in the ab plane": 1.4, "along c": 1.4}, "electron_density_of_states_mass_mₑ": 2.6, "effective_density_of_conduction_states_at_300_K_per_cm3": 1.1e+20, "conduction_bottom_at": "near k = (0, 0, 0.79)", "distance_to_the_next_conduction_band_eV": 0.01, "hole_mass_mₑ": 0.63, "hole_masses_by_direction_mₑ": {"in the ab plane": 0.5, "along c": 1.3}, "hole_density_of_states_mass_mₑ": 1.4, "effective_density_of_valence_states_at_300_K_per_cm3": 4.2e+19, "valence_top_at": "zone-boundary point k = (0.5, 0.5, 0)", "distance_to_the_next_valence_band_eV": 0.26}, "structure": {"cell": {"a": 7.874, "c": 7.923}, "sites": [["K", "2a", 0, 0, 0], ["Tl", "4c", 0, 0.5, 0], ["Ta", "2b", 0, 0, 0.5], ["Se", "8i", 0.1792, 0.1792, 0.331]], "relaxed_in": "r²SCAN+rVV10", "starting_structure": "a calculated one from the Open Quantum Materials Database"}, "ground_state": {"method": "r²SCAN+rVV10", "program": "dft", "energy_above_hull_meV_per_atom": 0, "magnetic_order": "none"}, "run_times": {"this_property": ["r²SCAN+rVV10 single point with band energies (8 atoms, 32 k-points, bands at 30 k-points): 19 s on 4 vCPUs (Intel Xeon).", "r²SCAN+rVV10 single point with band energies, 5 runs (8 atoms, 32 k-points): from 13 s (bands at 253 k-points) to 34 s (bands at 320 k-points) on 16 vCPUs, summing to 1.7 min.", "BoltzTraP2, band interpolation and Boltzmann transport (8 atoms, 7 bands, 660 irreducible k-points): 16 s on 4 vCPUs (AMD EPYC).", "Together these used 30 vCPU-minutes."]}}